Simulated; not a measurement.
{"formula": "NiCo2O4", "space_group": "Imma", "property": "Bader charges", "method": {"name": "r²SCAN+U (U = 2.4 eV on Ni and 2.3 eV on Co), with Bader's analysis of the density", "program": "our DFT code", "known_error": "In our tests on over 100 crystals, our DFT code's and VASP's mean charges of an element differed by 0.01 e in the median, and by about 0.3 e at most, in perchlorates, where our DFT code's match a calculation with all the electrons."}, "notes": ["A Bader charge is not an oxidation state: in a salt it's usually smaller, and in an alloy it also counts how the atoms share the space.", "Our own script averages the atoms' charges, and gives any maximum of the density on a bond between two like atoms of a non-metal or metalloid to those atoms.", "The remaining notes are on the crystal's structure and ground state.", "In our tests on oxides of divalent Mn or Ni, the gap in r²SCAN with a U was mostly too narrow, by up to 1.8 eV.", "r²SCAN+U can choose the wrong magnetic order, or give one to a crystal that really has none.", "With a U, an order of the d orbitals can distort a crystal far more than it really does."], "structure": {"cell": {"a": 5.683, "b": 5.911, "c": 7.804}, "sites": [["Ni", "4e", 0, 0.25, 0.6383], ["Co", "4a", 0, 0, 0], ["Co", "4c", 0.25, 0.25, 0.25], ["O", "8h", 0, 0.0377, 0.2427], ["O", "8i", 0.2207, 0.25, 0.0058]], "relaxed_in": "r²SCAN+U (U = 2.4 eV on Ni and 2.3 eV on Co)", "starting_structure": "a calculated one from the Materials Project"}, "values": {"mean_charges_e": {"Ni": 1.33, "Co": 1.51, "O": -1.09}, "mean_basin_volumes_Å3": {"Ni": 10.4, "Co": 7.2, "O": 10.2}}, "ground_state": {"method": "r²SCAN+U", "program": "our DFT code", "energy_above_hull_meV_per_atom": 20, "magnetic_order": "antiferromagnetic"}, "notes_on_the_results": {"notes": ["The remaining notes are on the crystal's structure and ground state.", "The crystal's relaxation began in space group C2/c with 14 atoms in the primitive cell, and ended within 0.03 Å of the higher symmetry of space group Imma."]}, "run_times": {"this_property": ["Our DFT code, r²SCAN+U single point with Bader charges (28 atoms, 192 k-points, spin-polarised): 76 s on 16 vCPUs (AMD EPYC)."]}}